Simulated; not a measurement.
{"formula": "ZrRhP", "space_group": "P2_1/m", "property": "plasma frequency and Fermi velocity", "method": {"name": "r²SCAN", "program": "The DFT code and BoltzTraP2 26.3.1", "known_error": "In our tests on 28 metals, its plasma frequencies missed the measured ones by 13% in the median and were mostly too high, most of all in the magnets Fe and FeSn, at 1.7 and 2.6 times the measured."}, "notes": ["BoltzTraP2 interpolated the bands from 4236 irreducible k-points. The sums over the Fermi surface are at 300 K, without spin–orbit coupling. The plasma frequency is Drude's, unscreened. All electrons are taken to have one mean free path λ, which isn't calculated. Correlations that make electrons heavier are left out."], "caution": "The crystal's structure or ground state is in some doubt; see the notes after the results.", "values": {"plasma_frequency_eV": 2.19, "rms_fermi_velocity_1e5_m_per_s": 3.1, "resistivity_times_mean_free_path_1e-16_ohm_m2": 34.1, "lowest_plasma_frequency_eV": 1.51, "highest_plasma_frequency_eV": 2.99, "resistivity_times_mean_free_path_along_best_axis_1e-16_ohm_m2": 20.2, "resistivity_times_mean_free_path_along_worst_axis_1e-16_ohm_m2": 61.5}, "structure": {"cell": {"a": 6.481, "b": 3.823, "c": 11.131, "beta": 90.36}, "sites": [["Zr", "2e", 0.029, 0.25, 0.2095], ["Zr", "2e", 0.5297, 0.25, 0.1201], ["Zr", "2e", 0.6555, 0.25, 0.4212], ["Rh", "2e", 0.0099, 0.25, 0.5919], ["Rh", "2e", 0.1463, 0.25, 0.9581], ["Rh", "2e", 0.6303, 0.25, 0.7066], ["P", "2e", 0.2388, 0.25, 0.4171], ["P", "2e", 0.266, 0.25, 0.75], ["P", "2e", 0.7589, 0.25, 0.9176]], "relaxed_in": "r²SCAN", "starting_structure": "a calculated one from the Alexandria database"}, "ground_state": {"method": "r²SCAN", "program": "dft", "energy_above_hull_meV_per_atom": 19, "magnetic_order": "none"}, "notes_on_the_results": {"notes": ["The plasma frequency is 2.99 eV along b, 1.77 at 3° from the normal to the ab plane and 1.51 at 3° from a, with a root mean square of 2.19. On their own k-mesh, these sums have 0.29 states per eV and atom at the Fermi level.", "The resistivity times λ is 20.2 × 10⁻¹⁶ Ω m² along b, 45.2 at 6° from the normal to the ab plane and 61.5 at 6° from a, with a harmonic mean of 34.1.", "The remaining notes are on the crystal's structure and ground state.", "The crystal lies 19 meV per atom above another structure of this formula, one from the Materials Project in space group Pnma."]}, "run_times": {"this_property": ["r²SCAN single point with band energies, 14 runs (18 atoms, 162 k-points): from 16 s (bands at 77 k-points) to 97 s (bands at 320 k-points) on 16 vCPUs (Intel Xeon), summing to 15 min.", "BoltzTraP2, band interpolation and Boltzmann transport, 4 runs (18 atoms, 6 bands): from 3 s (208 irreducible k-points) to 13 s (1,526 irreducible k-points) on 4 vCPUs (Intel Xeon), summing to 25 s.", "BoltzTraP2, band interpolation and Boltzmann transport (18 atoms, 6 bands, 4,236 irreducible k-points): 36 s on 32 vCPUs (AMD EPYC).", "Together these used 4.3 vCPU-hours."]}}